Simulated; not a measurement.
{"formula": "MnS2", "space_group": "P-3m1", "property": "band gap and magnetic moments under pressure", "method": {"name": "r²SCAN+rVV10, from cells of slightly less and more volume with the shape and atoms relaxed, at 0 K", "program": "dft", "known_error": "In our tests of r²SCAN on nine mostly stiff crystals without moments, the gap's dE/d ln V was on average 1.0 eV from the measured one and its dE/dP 7 meV per GPa, though a soft crystal's error per GPa can be many times that, and those tests say nothing of a magnet's slopes."}, "notes": ["Its molecules, chains or layers are only weakly bound to one another, so the modulus, and any slope per GPa, is rough.", "The remaining notes are on the crystal's structure and ground state.", "A non-collinear magnetic order, of which none was calculated, may be lower.", "Without a U, the gap in r²SCAN+rVV10 of a compound with moments on an open d shell can be several times too narrow.", "r²SCAN+rVV10 can choose the wrong magnetic order, or give one to a crystal that really has none."], "caution": "The crystal's structure or ground state is in some doubt; see the notes after the results.", "values": {"gap_slope_with_pressure_meV_per_GPa": -38.0, "gap_slope_with_log_volume_eV": 1.05, "least_direct_gap_slope_with_log_volume_eV": 1.1, "log_moment_slope_with_log_volume": 0.26, "hydrostatic_bulk_modulus_GPa": 27.6}, "measured": ["Measured on MnS2 (pyrite, Pa-3): bulk modulus 65.9 GPa (powder, 300 K, synchrotron XRD in diamond anvil cell).", "Measured on MnS2 (hauerite, Pa-3): bulk modulus 76 GPa (powder, isothermal, static compression)."], "structure": {"cell": {"a": 3.334, "c": 5.682}, "sites": [["Mn", "1a", 0, 0, 0], ["S", "2d", "1/3", "2/3", 0.2323]], "relaxed_in": "r²SCAN+rVV10", "starting_structure": "a calculated one from the Open Quantum Materials Database"}, "ground_state": {"method": "r²SCAN+rVV10", "program": "dft", "energy_above_hull_meV_per_atom": 0, "band_gap_eV": 0.53, "magnetic_order": "antiferromagnetic", "kind_of_order_is_decided_in_this_method": false}, "notes_on_the_results": {"notes": ["With 2% less and more volume (steps of 0.02 in ln V), and the shape and atoms relaxed, in the same magnetic order, the pressure changes by +0.61 and −0.49 GPa, which is a bulk modulus of 27.6 GPa. Each 1% of volume changes a by 0.09% and c by 0.81%.", "The r²SCAN+rVV10 gap changes by −22 meV when squeezed and by +20 meV when stretched, so dE/d ln V is 1.05 eV and dE/dP is −38.0 meV per GPa.", "The least direct gap changes by −21 meV when squeezed and by +23 meV when stretched, so its dE/d ln V is 1.10 eV and its dE/dP is −40.0 meV per GPa.", "The integral of the spin density's size, which is 1.17 μB per atom, changes by −0.54% when squeezed and by +0.49% when stretched, so d ln m/d ln V is 0.26.", "The remaining notes are on the crystal's structure and ground state.", "In its magnetic order, a distortion strains the crystal by up to 0.5% and shifts atoms by up to 0.02 Å, which is averaged out in the structure that is given."]}, "run_times": {"this_property": ["r²SCAN+rVV10 relaxation in a fixed cell, 7 runs (12 atoms, 192 k-points, spin-polarised): from 11 s (1 step) to 22 s (4 steps) on 16 vCPUs (AMD EPYC), summing to 1.9 min.", "r²SCAN+rVV10 single point with band energies, 3 runs (12 atoms, 192 k-points, bands at 61 k-points, spin-polarised): 10 to 13 s each on 16 vCPUs (AMD EPYC), summing to 36 s.", "Together these used 40 vCPU-minutes."]}}